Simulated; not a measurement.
{"fragment": "SiH4", "formula": "SiH4", "covered_by": "acac*, 3 in the cell, or 1.8 a nm²", "abbreviations": {"acac": "acetylacetonate, C5H7O2"}, "face": "Ru(10-15)", "about": "Part of a network of reactions for the thermal atomic layer deposition of Ru on itself. The slab was cut from the crystal at rev-vdW-DF2's lattice (a = 2.711, c = 4.276 Å), and is 7.2 Å thick, with its lowest 50% of atoms held. It has narrow (0001) terraces, between steps of both close-packed sorts. In rev-vdW-DF2's tests of this slab with Cl, CO and an adatom, a finer k-mesh than the energies' moved an energy of adsorption by up to 0.01 eV (0.6%), a wider cell (where the site was the same) by 0.01 eV (0.6%), and more held layers by 0.13 eV (7.0%), where the percentages are of those energies' mean size.", "method": "Plane-wave PAW DFT in our DFT code. rev-vdW-DF2 made the structures and vibrations, from starts that learned potentials proposed, and r²SCAN+rVV10, optB88-vdW and RPBE are single points on those structures. optB88-vdW is close kin to rev-vdW-DF2, so their agreement shows little. RPBE has no dispersion, so it binds large fragments too weakly, to the slab and to each other. A star marks what is adsorbed. Energies are electronic, with no zero-point energy unless they say so. PET-MAD ran with D3 dispersion. The slab is Ru100, with its lowest 50 atoms held, in a cell of 1.69 nm² by 25 Å, with a dipole correction. Its k-mesh is 2×2 shifted for structures and 2×2 shifted for energies, which are extrapolated from a Gaussian smearing of 0.2 eV. Each energy had a search for lower electronic states. rev-vdW-DF2's also tested for a magnet, and the other methods have spin only where it found one. In a bond or a structure the slab's atoms are marked (s) and the layer's (l), and z is from the slab's highest atom under the layer alone. Atoms count as bonded within 1.22 times the sum of their covalent radii plus 0.1 Å, and hollows of different stacking aren't told apart. Wavenumbers are with the slab held still, so by the reduced mass the stretch of a bond to one of its atoms is too low, by up to about half where that atom is much the lighter. The layer is held still too, so the stretch of a heavy atom's bond to one of its light atoms can be several times too low. The layer's copies are spectators, and whatever the equation names is added to them. Every structure has that same count, which stay whole on the slab but are arranged anew, and its energy is taken against the layer alone, as its own search arranged it, which needn't be the lowest way. What is added can squeeze the spectators into the rest of a small cell, which can cost more than on a wide face at this coverage. Only a metal atom that is added, bare or in a complex, may bond to spectators, and not if one of its ligands is their like. Any other bond to one counts as another species, and so as another step. Whether such a layer would form, or last at a process's temperature, isn't tested here.", "the_layer_alone_in_rev-vdW-DF2": {"copies_by_their_bonds": {"C to 1 Ru (×2); O to 1 Ru; O to 2 Ru": 1, "O to 2 Ru (×2)": 1, "C to 1 Ru (×2); O to 1 Ru (×2)": 1}}, "known_errors": ["Against 9 binding energies of H, O and small molecules on Ru, Rh and Ir, derived from measurements, the mean absolute error was 0.33 eV (29% of the mean size) in rev-vdW-DF2, 0.49 (43%) in r²SCAN+rVV10, 0.33 (29%) in optB88-vdW and 0.29 (25%) in RPBE. In rev-vdW-DF2, all of them were too strong. RPBE's error is mostly that of NH₃ and two alkanes, which it binds too weakly or not at all. In rev-vdW-DF2, 7 differences between them of over 0.2 eV (0.61 on average) were 25% off, and 100% had the right sign. So rev-vdW-DF2 missed our pass mark (0.2 eV and 25%, with differences under 50% off and 85% right in sign). Trends between faces are barely tested. No measured case had a halogen, a precursor or a large ligand, or was on Mo or a compound.", "That check is of clean faces. Among spectators only two values were checked, water's binding among O on Ru and CO's barrier to burning among O on Rh (with 0.44 of a layer, against the measured 0.5), and the mean absolute error was 0.18 eV (20% of the mean size) in rev-vdW-DF2, 0.33 (37%) in r²SCAN+rVV10, 0.18 (21%) in optB88-vdW and 0.27 (30%) in RPBE. These are too few for a pass.", "A lower arrangement may exist. A fragment that is no step's reactant has seldom had such a start.", "Of 161 random states and tops on covered faces, a search twice as long from another seed found one lower by over 0.1 eV for 29 (18%), by 1.12 eV at most, and only a higher one for 25. It found one for 1 of the 2 that had none.", "In 14 random cases with no spin in the narrower cells, VASP's r²SCAN+rVV10 gave the saddles' heights over their two ends within 0.008 eV of this program's on average (1.0% of their mean size), and 0.04 eV at worst."], "search": "The learned potential PET-MAD relaxed 56 starts, and then 32 changes to the lowest. The starts brought the free molecule down onto the layer or into a hole in it, or took its poses from the clean face, so a lower form may lie behind a barrier. Some were set aside, as it broke up (21 starts). Another learned potential relaxed the lowest again. DFT relaxed 5 of the proposed structures.", "reaction": "SiH4(g) → SiH4*", "its_energy_eV": {"covered": {"rev-vdW-DF2": -3.14, "r²SCAN+rVV10": -3.66, "optB88-vdW": -2.79, "RPBE": -2.03, "range": "1.63 eV, 56% of their mean size (0.87 eV without RPBE)", "signs": "agree"}}, "entrance": "PET-MAD pressed the molecule through the layer onto the slab and lifted it off in several ways, and DFT relaxed only the highest point of the lowest one or two, with the height of its centre held and springs that keep its bonds from stretching far, which can raise it. A point whose layer then moved by over 0.8 Å is passed over, so the easiest way in may be lower. It lay 5.5 Å from the slab, and at -0.11 eV against the free molecule in rev-vdW-DF2. So no clear barrier over the gas was seen, but the potential may hide one further in.", "in_rev-vdW-DF2": {"bonded": "Si to 3 Ru; H to 1 Ru (×3)", "bonds_to_the_slab_Å": {"Si1–Ru(s)": [2.37, 2.38, 2.38], "H2–Ru(s)": [1.7], "H4–Ru(s)": [1.69], "H5–Ru(s)": [1.7]}, "own_bonds_Å": {"Si1–H2": 1.85, "Si1–H3": 1.49, "Si1–H4": 1.86, "Si1–H5": 1.84}, "bader_charge_e": 0.1, "bader_charges_e": {"Si1": 1.6, "H2": -0.29, "H3": -0.62, "H4": -0.26, "H5": -0.32}, "work_function_eV": {"the_layer_alone": 4.04, "with_it": 4.29}, "wavenumbers_cm-1": "156 160 324 347 352 383 501 505 633 716 746 1682 1702 1725 2151", "to_the_nearest_spectators_Å": ["H2–O(l) 2.86", "H4–O(l) 2.96", "Si1–H(l) 4.12"], "structure_Å": "Si1 0.00 0.00 1.35; H2 -1.43 1.17 1.48; H3 0.43 0.25 2.76; H4 1.53 0.82 0.68; H5 0.20 -1.82 1.51; Ru(s) 0.85 0.44 -0.82; Ru(s) -1.79 0.60 -0.08; Ru(s) -0.45 -1.85 -0.07; O(l) -3.03 3.51 1.87; O(l) 4.38 0.65 1.45; H(l) 0.53 4.08 1.41"}, "notes": ["On the clean face it relaxed to SiH3* + H*.", "Some of the clean face's values are from a cell of another width."], "doubts": ["Some of these results are doubtful; see the notes after them."], "notes_on_the_results": {"doubts": ["In rev-vdW-DF2 2 of 5 starts of SiH4* didn't stay as they were. The lowest of those became SiH3* + H*, 0.24 eV above the given state, which may be short-lived.", "On PET-MAD 21 of 56 starts of SiH4* broke up, so it may split where it reaches the slab, as most of those starts put it in a ready hole in the layer. Its state is only the lowest that stayed whole."]}, "run_times": ["a search for a fragment's layers with the learned potential PET-MAD (240 atoms): 7,437 s on 16 vCPUs (AMD EPYC).", "anneals by molecular dynamics, and relaxations with a learned potential, and not DFT (142 atoms): 126 s on one shared H100.", "relaxations with a learned potential, and not DFT, 2 runs (142 to 147 atoms): 3 s each on one shared H100.", "rev-vdW-DF2 relaxation of a slab in our DFT code, 9 runs (142 to 147 atoms): 330 to 2,553 s each on 16 vCPUs (AMD EPYC, Intel Xeon).", "rev-vdW-DF2 single point on a slab in our DFT code, with a search for lower electronic states, 6 runs (142 to 147 atoms): 68 to 1,255 s each on 16 vCPUs (AMD EPYC, Intel Xeon).", "a search for a fragment's poses with the learned potential PET-MAD (105 atoms): 456 s on 16 vCPUs (AMD EPYC).", "a search for a fragment's poses among spectators with the learned potential PET-MAD (147 atoms): 1,342 s on 16 vCPUs (AMD EPYC).", "r²SCAN+rVV10 single point on a slab in our DFT code, with a search for lower electronic states, 4 runs (142 to 147 atoms): 269 to 1,121 s each on 16 vCPUs (AMD EPYC, Intel Xeon).", "optB88-vdW single point on a slab in our DFT code, with a search for lower electronic states, 4 runs (142 to 147 atoms): 110 to 242 s each on 16 vCPUs (AMD EPYC, Intel Xeon).", "RPBE single point on a slab in our DFT code, with a search for lower electronic states, 4 runs (142 to 147 atoms): 64 to 150 s each on 16 vCPUs (AMD EPYC, Intel Xeon).", "rev-vdW-DF2 force constants of an adsorbate by finite differences in our DFT code (147 atoms): 885 s on 16 vCPUs (AMD EPYC).", "rev-vdW-DF2 relaxation with a molecule's height held in our DFT code, with the learned potential PET-MAD choosing the steps, 2 runs (147 atoms): 240 to 352 s each on 16 vCPUs (AMD EPYC, Intel Xeon)."]}